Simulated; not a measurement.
{"formula": "MgAg3Zn3", "space_group": "P6_3/m", "property": "relaxed structure and formation energy", "method": {"name": "r²SCAN", "program": "dft", "known_error": "On alloys and other crystals with few anions or none in our tests, it missed measured formation enthalpies by 0.05 eV per atom and volumes by 1.5% on average. Its competing phases and elements may have used any of our builds. Put on one zero, their energies agreed within 0.13 meV per atom in nine of ten, but about one magnetic run in fifty ended in another state."}, "notes": ["A learned potential took the relaxation's first steps, and DFT finished it. No distortion of lower symmetry was looked for, except any that an order of spins or orbitals brings, so the crystal may be unstable against one.", "The hull is built from a list of measured and predicted phases of these elements, in the same method. Most of those were relaxed by a learned potential and then loosely by DFT, which in a few left the potential's cell as it was.", "In our tests the cohesive energies of 22 transition metals missed by 0.4 eV per atom on average, and a compound carries its elements' errors in proportion.", "The states at the Fermi level are averaged over about 0.1 eV.", "The formation energy is relative to hcp Mg, fcc Ag and hcp Zn.", "Our list of phases has no other structure of this formula, so none was compared."], "values": {"formation_energy_eV_per_atom": -0.084, "energy_above_hull_meV_per_atom": 18, "cohesive_energy_eV_per_atom": 2.19, "band_gap_eV": 0.0, "states_at_fermi_level_per_eV_per_atom": 0.26, "unenhanced_sommerfeld_coefficient_mJ_per_K2_per_mol_of_atoms": 0.6, "density_g_per_cm3": 8.09, "volume_Å3_per_atom": 15.94, "magnetic_order": "none", "dimensions_of_bonding": 3, "is_polar": false, "nearest_neighbours_Å": {"Ag–Zn": 2.68, "Mg–Ag": 2.84}, "neighbours": {"Mg": "9 Ag (3 at 2.84 and 6 at 2.85 Å) and 3 Zn at 2.93 Å [anticuboctahedron]", "Ag": "5 Zn at 2.68 to 2.97 Å, 3 Mg (1 at 2.84 and 2 at 2.85 Å) and 4 Ag (2 at 2.87 and 2 at 2.99 Å) [anticuboctahedron]", "Zn": "5 Ag at 2.68 to 2.97 Å, 6 Zn (2 at 2.75 and 4 at 2.77 Å) and 1 Mg at 2.93 Å [anticuboctahedron]"}, "lowest_mixture_of_other_formulas": [{"formula": "Ag6Zn7", "space_group": "R-3m", "share_of_atoms": 0.557, "formation_energy_eV_per_atom": -0.052, "structure_is_from": "Alexandria"}, {"formula": "MgAgZn", "space_group": "Imma", "share_of_atoms": 0.386, "formation_energy_eV_per_atom": -0.17, "structure_is_by_analogy": true}, {"formula": "MgAg3", "space_group": "Cmcm", "share_of_atoms": 0.057, "formation_energy_eV_per_atom": -0.13, "structure_is_by_analogy": true}], "energy_above_that_mixture_meV_per_atom": 18}, "structure": {"cell": {"a": 7.537, "c": 4.538}, "sites": [["Mg", "2c", "1/3", "2/3", 0.25], ["Ag", "6h", 0.4568, 0.0891, 0.25], ["Zn", "6h", 0.0355, 0.8093, 0.25]], "relaxed_in": "r²SCAN", "before_relaxation": {"source": "a calculated one from the Alexandria database", "space_group": "P6_3/m", "cell": {"a": 7.541, "c": 4.737}, "sites": [["Mg", "2c", "1/3", "2/3", 0.25], ["Ag", "6h", 0.4583, 0.089, 0.25], ["Zn", "6h", 0.0361, 0.8121, 0.25]]}}, "notes_on_the_results": {"notes": ["The relaxed crystal is itself among the listed phases, one from Alexandria.", "No lower state came from starting with parallel spins."]}, "run_times": {"relaxation_and_ground_state": ["The learned potential PET-MAD, first guess at the structure, which DFT may not use (14 atoms): 11 s on 4 vCPUs (AMD EPYC).", "r²SCAN single point, 4 runs (14 atoms): from 13 s (200 k-points, light settings) to 15 s (200 k-points, spin-polarised, light settings) on 4 vCPUs (AMD EPYC), summing to 56 s.", "r²SCAN single point (14 atoms, 539 k-points): 10 s on 16 vCPUs (AMD EPYC).", "r²SCAN relaxation, 2 runs (14 atoms): 14 s (200 k-points, 7 steps) and 15 s (539 k-points, 5 steps) on 16 vCPUs (AMD EPYC).", "r²SCAN single point with band energies (14 atoms, 243 k-points, bands at 138 k-points): 14 s on 16 vCPUs (AMD EPYC).", "Together these used 19 vCPU-minutes."]}}